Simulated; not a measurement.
{"pair": "Ru–Ru", "atomic_numbers": [44, 44], "series": ["Short-range repulsion between Ru and another atom", "Short-range repulsion between two atoms of one element"], "about": "The energy of two neutral atoms as they're pushed together, over that of the separate atoms in the same method. It sets how an ion scatters and slows in plasma etching, sputtering and implantation. Each value is that of the lowest electronic state found with the nuclei at rest. A real collision can be too fast to stay in that state, and can eject electrons, and in a solid the neighbours change the last few eV.", "method": "All-electron calculations in PySCF, spin-unrestricted, with scalar relativity (spin-free X2C), Gaussian nuclei, density fitting and no spin–orbit coupling. The basis is Dyall's uncontracted all-electron triple-zeta one, to which we added even-tempered diffuse functions, and d and f functions in its gaps. It has no counterpoise correction. Of the functionals, r²SCAN is the main one, and only ωB97M-V has a term for dispersion.", "search": "At each distance r²SCAN searched the spins and the numbers of filled σ, π, δ and φ orbitals, in the like double-zeta basis, with real orbitals and the symmetry C2v. It moved one electron at a time, tried the neighbouring distances' configurations and orbitals, and tried opposite spins on the two atoms. The other methods ranked up to twelve of its configurations within 2 eV of its lowest, in that basis. Its own lowest few and each of theirs were then run in the triple-zeta basis, where each method gives its lowest. They all start from r²SCAN's orbitals, so they can miss a state that it puts higher or lacks, as where Hartree–Fock would part the two spins further, or slide into another of the same symmetry. No solution's stability was tested, so one may be a saddle point, and too high. For each free atom, up to eight within 2 eV were run in every method. A d-block atom was also run from every high-spin filling of its s and d orbitals, and of their hybrids. Under about 100 eV, Hartree–Fock then made a like search of its own for the pair, and gives the lower of its two results. MP2 and CCSD(T) weren't run on that search's states.", "correlated_methods": "CCSD(T) is unrestricted MP2 in the triple-zeta basis, plus the difference between CCSD(T) and MP2 in the double-zeta one, without its highest empty orbitals. For the pair it's the lowest over the configurations that are lowest in r²SCAN, ωB97M-V or MP2. A run with an amplitude over 0.6 has broken down, and isn't counted, for the pair or for an atom. CCSD(T) also needs the same Hartree–Fock determinant in both bases. So under 100 eV it isn't given where a jump in the difference between their MP2 correlation energies suggests otherwise, as at about 0.2% of points. MP2 and CCSD(T) correlate the outer 32 of the 88 electrons, and are given only at distances where a gap still lies between those and the rest. In MP2 tests of four heavy pairs that freeze shallow shells, that raised the repulsion by up to 4% at 20 to 110 eV, and by up to 16% at a few eV.", "formulas": "ZBL, Kr–C and Molière aren't calculations of this pair. They're the general screened Coulomb formulas that simulators of sputtering and implantation use, with the last two on Firsov's screening length, as in SDTrimSP's manual (Mutzke et al., report IPP 2019-02).", "numerical_checks": "A sample of 89 pairs was searched again, about twice as widely. Atoms with open d shells are the hardest to search, and there is one such atom in 39 of those pairs, and two in 14. Of the sample's 1845 distances, the second search was over 0.05 eV lower at 5 (at worst by 0.08 eV, for Mg–La at 2.2 Å, or 4% of its energy of 2.11 eV), and the first at 4 (at worst by 0.12 eV, for Br–Zr at 2 Å, or 7.1% of its energy of -1.67 eV). At 24 test geometries of 12 pairs, a much finer grid, exact integrals on the same density, and dropping fewer nearly dependent functions each moved r²SCAN's repulsion by at most 0.004 eV, and at most 0.7%.", "lab_check": "This sort of pair hasn't been checked against measurements, which we have only for pairs of noble gases. Pairs of noble gases missed our check against 26 curves of 14 pairs, which were fitted to the scattering of fast beams between 1954 and 1974, and mostly come from one review (Leonas, Sov. Phys. Usp. 15, 266 (1973)). At the middles of those curves, from 0.4 to 78 eV, r²SCAN's closest approach is off by a mean 5.4% (the mark was 5%, the signed mean is +3.7% and the worst 13%), CCSD(T)'s by 5.4% and the ZBL formula's by 9.7%. In its changes between pairs, of a mean 0.61 Å, r²SCAN is off by 21% (the mark was a third), with the right sign in 219 of the 222 over 0.1 Å.", "doubts": ["Some of these results are doubtful; see the notes after them."], "free_atoms_in_r²SCAN": {"Ru": {"spin": 4, "highest_filled_level_eV": -4.29}}, "energies_eV": [{"distance_Å": 0.3, "r²SCAN": 11343.1, "LDA": 11314.7, "PBE0": 11336.3, "ωB97M-V": 11342.0, "Hartree–Fock": 11357.5, "ZBL": 11665.2, "Kr–C": 11055.8, "Molière": 11772.3}, {"distance_Å": 0.35, "r²SCAN": 7795.0, "LDA": 7771.2, "PBE0": 7790.4, "ωB97M-V": 7794.9, "Hartree–Fock": 7811.5, "ZBL": 7803.2, "Kr–C": 7382.2, "Molière": 8227.7}, {"distance_Å": 0.4, "r²SCAN": 5392.0, "LDA": 5371.8, "PBE0": 5387.6, "ωB97M-V": 5390.5, "Hartree–Fock": 5405.0, "ZBL": 5403.2, "Kr–C": 5090.4, "Molière": 5929.0}, {"distance_Å": 0.45, "r²SCAN": 3806.9, "LDA": 3791.0, "PBE0": 3804.0, "ωB97M-V": 3806.1, "Hartree–Fock": 3817.0, "MP2": 3810.9, "CCSD(T)": 3812.2, "ZBL": 3846.1, "Kr–C": 3602.5, "Molière": 4366.6}, {"distance_Å": 0.5, "r²SCAN": 2780.7, "LDA": 2767.9, "PBE0": 2778.4, "ωB97M-V": 2780.2, "Hartree–Fock": 2788.7, "MP2": 2782.1, "CCSD(T)": 2783.5, "ZBL": 2799.9, "Kr–C": 2605.1, "Molière": 3267.7}, {"distance_Å": 0.6, "r²SCAN": 1582.8, "LDA": 1573.4, "PBE0": 1581.5, "ωB97M-V": 1583.0, "Hartree–Fock": 1589.6, "MP2": 1584.5, "CCSD(T)": 1586.0, "ZBL": 1563.6, "Kr–C": 1434.5, "Molière": 1893.0}, {"distance_Å": 0.7, "r²SCAN": 929.1, "LDA": 921.2, "PBE0": 927.9, "ωB97M-V": 929.0, "Hartree–Fock": 934.8, "MP2": 930.1, "CCSD(T)": 931.4, "ZBL": 920.3, "Kr–C": 832.9, "Molière": 1131.5}, {"distance_Å": 0.8, "r²SCAN": 536.7, "LDA": 530.5, "PBE0": 535.7, "ωB97M-V": 536.6, "Hartree–Fock": 541.6, "MP2": 536.6, "CCSD(T)": 538.0, "ZBL": 563.2, "Kr–C": 502.6, "Molière": 691.2}, {"distance_Å": 0.9, "r²SCAN": 311.3, "LDA": 306.6, "PBE0": 310.7, "ωB97M-V": 311.2, "Hartree–Fock": 315.3, "MP2": 310.6, "CCSD(T)": 312.1, "ZBL": 355.5, "Kr–C": 312.1, "Molière": 429.0}, {"distance_Å": 1.0, "r²SCAN": 183.7, "LDA": 179.8, "PBE0": 183.4, "ωB97M-V": 183.7, "Hartree–Fock": 187.4, "MP2": 182.4, "CCSD(T)": 184.1, "ZBL": 230.1, "Kr–C": 198.0, "Molière": 269.7}, {"distance_Å": 1.1, "r²SCAN": 108.9, "LDA": 105.3, "PBE0": 108.7, "ωB97M-V": 108.8, "Hartree–Fock": 113.6, "MP2": 107.4, "CCSD(T)": 109.1, "ZBL": 152.3, "Kr–C": 127.6, "Molière": 171.2}, {"distance_Å": 1.2, "r²SCAN": 63.8, "LDA": 60.28, "PBE0": 63.67, "ωB97M-V": 63.69, "Hartree–Fock": 68.96, "MP2": 61.72, "CCSD(T)": 63.77, "ZBL": 102.8, "Kr–C": 83.23, "Molière": 109.6}, {"distance_Å": 1.3, "r²SCAN": 36.26, "LDA": 32.48, "PBE0": 36.03, "ωB97M-V": 36.03, "Hartree–Fock": 41.72, "MP2": 33.68, "CCSD(T)": 36.01, "ZBL": 70.65, "Kr–C": 54.82, "Molière": 70.69}, {"distance_Å": 1.4, "r²SCAN": 19.37, "LDA": 15.6, "PBE0": 19.25, "ωB97M-V": 19.18, "Hartree–Fock": 25.38, "MP2": 16.39, "CCSD(T)": 18.98, "ZBL": 49.36, "Kr–C": 36.39, "Molière": 45.85}, {"distance_Å": 1.5, "r²SCAN": 9.301, "LDA": 5.55, "PBE0": 9.309, "ωB97M-V": 9.207, "Hartree–Fock": 15.95, "MP2": 5.249, "CCSD(T)": 8.693, "ZBL": 35.0, "Kr–C": 24.3, "Molière": 29.89}, {"distance_Å": 1.6, "r²SCAN": 3.488, "LDA": -0.237, "PBE0": 3.626, "ωB97M-V": 3.513, "Hartree–Fock": 10.76, "MP2": -1.179, "CCSD(T)": 2.819, "ZBL": 25.16, "Kr–C": 16.32, "Molière": 19.57}, {"distance_Å": 1.8, "r²SCAN": -1.249, "LDA": -4.921, "PBE0": -0.883, "ωB97M-V": -0.956, "Hartree–Fock": 6.262, "MP2": -7.188, "CCSD(T)": -2.027, "ZBL": 13.47, "Kr–C": 7.447, "Molière": 8.488}, {"distance_Å": 2.0, "r²SCAN": -2.641, "LDA": -5.521, "PBE0": -1.764, "ωB97M-V": -1.595, "Hartree–Fock": 3.376, "MP2": -9.232, "CCSD(T)": -2.705, "ZBL": 7.499, "Kr–C": 3.444, "Molière": 3.727}], "closest_approach": {"about": "The turning point of a head-on collision with that energy in the centre-of-mass frame, by interpolating each method's energies.", "values": [{"energy_eV": 1, "distance_Å": {"r²SCAN": 1.676, "LDA": 1.572, "PBE0": 1.68, "ωB97M-V": 1.674, "MP2": 1.559, "CCSD(T)": 1.647, "ZBL": 2.765, "Kr–C": 2.326, "Molière": 2.325}, "formulas'_errors_in_%_of_r²SCAN's_distance": {"ZBL": 65.0, "Kr–C": 38.8, "Molière": 38.7}, "of_the_methods_but_Hartree–Fock": {"spread_in_%_of_r²SCAN's_distance": 7.2, "against_ZBL": "all stop the atoms closer together"}}, {"energy_eV": 3, "distance_Å": {"r²SCAN": 1.613, "LDA": 1.537, "PBE0": 1.616, "ωB97M-V": 1.613, "MP2": 1.529, "CCSD(T)": 1.596, "ZBL": 2.335, "Kr–C": 2.036, "Molière": 2.053}, "formulas'_errors_in_%_of_r²SCAN's_distance": {"ZBL": 44.8, "Kr–C": 26.3, "Molière": 27.3}, "of_the_methods_but_Hartree–Fock": {"spread_in_%_of_r²SCAN's_distance": 5.4, "against_ZBL": "all stop the atoms closer together"}}, {"energy_eV": 10, "distance_Å": {"r²SCAN": 1.491, "LDA": 1.449, "PBE0": 1.491, "ωB97M-V": 1.49, "Hartree–Fock": 1.623, "MP2": 1.451, "CCSD(T)": 1.484, "ZBL": 1.9, "Kr–C": 1.724, "Molière": 1.761}, "formulas'_errors_in_%_of_r²SCAN's_distance": {"ZBL": 27.4, "Kr–C": 15.7, "Molière": 18.1}, "of_the_methods_but_Hartree–Fock": {"spread_in_%_of_r²SCAN's_distance": 2.8, "against_ZBL": "all stop the atoms closer together"}}, {"energy_eV": 30, "distance_Å": {"r²SCAN": 1.332, "LDA": 1.312, "PBE0": 1.33, "ωB97M-V": 1.33, "Hartree–Fock": 1.366, "MP2": 1.318, "CCSD(T)": 1.33, "ZBL": 1.546, "Kr–C": 1.448, "Molière": 1.499}, "formulas'_errors_in_%_of_r²SCAN's_distance": {"ZBL": 16.1, "Kr–C": 8.7, "Molière": 12.6}, "of_the_methods_but_Hartree–Fock": {"spread_in_%_of_r²SCAN's_distance": 1.5, "against_ZBL": "all stop the atoms closer together"}}, {"energy_eV": 100, "distance_Å": {"r²SCAN": 1.116, "LDA": 1.109, "PBE0": 1.116, "ωB97M-V": 1.116, "Hartree–Fock": 1.126, "MP2": 1.113, "CCSD(T)": 1.116, "ZBL": 1.207, "Kr–C": 1.157, "Molière": 1.221}, "formulas'_errors_in_%_of_r²SCAN's_distance": {"ZBL": 8.2, "Kr–C": 3.6, "Molière": 9.4}, "of_the_methods_but_Hartree–Fock": {"spread_in_%_of_r²SCAN's_distance": 0.6, "against_ZBL": "all stop the atoms closer together"}}, {"energy_eV": 300, "distance_Å": {"r²SCAN": 0.907, "LDA": 0.904, "PBE0": 0.907, "ωB97M-V": 0.907, "Hartree–Fock": 0.909, "MP2": 0.906, "CCSD(T)": 0.907, "ZBL": 0.938, "Kr–C": 0.909, "Molière": 0.977}, "formulas'_errors_in_%_of_r²SCAN's_distance": {"ZBL": 3.5, "Kr–C": 0.2, "Molière": 7.7}, "of_the_methods_but_Hartree–Fock": {"spread_in_%_of_r²SCAN's_distance": 0.4, "against_ZBL": "all stop the atoms closer together"}}, {"energy_eV": 1000, "distance_Å": {"r²SCAN": 0.686, "LDA": 0.685, "PBE0": 0.686, "ωB97M-V": 0.686, "Hartree–Fock": 0.687, "MP2": 0.686, "CCSD(T)": 0.687, "ZBL": 0.684, "Kr–C": 0.665, "Molière": 0.725}, "formulas'_errors_in_%_of_r²SCAN's_distance": {"ZBL": -0.4, "Kr–C": -3.0, "Molière": 5.6}, "of_the_methods_but_Hartree–Fock": {"spread_in_%_of_r²SCAN's_distance": 0.3, "against_ZBL": "all stop the atoms farther apart"}}, {"energy_eV": 3000, "distance_Å": {"r²SCAN": 0.4876, "LDA": 0.4868, "PBE0": 0.4874, "ωB97M-V": 0.4875, "Hartree–Fock": 0.488, "MP2": 0.4877, "CCSD(T)": 0.4877, "ZBL": 0.4889, "Kr–C": 0.4779, "Molière": 0.515}, "formulas'_errors_in_%_of_r²SCAN's_distance": {"ZBL": 0.3, "Kr–C": -2.0, "Molière": 5.7}, "of_the_methods_but_Hartree–Fock": {"spread_in_%_of_r²SCAN's_distance": 0.2, "against_ZBL": "all stop the atoms closer together"}}]}, "momentum_transfer_cross_section": {"about": "The classical scattering integral of 1 − cos θ over the impact area, at that energy in the centre-of-mass frame, by our own quadrature. A calculated curve counts only where it's positive, so the pair's attraction is left out. The nuclear stopping is the energy that the moving atom loses to one at rest, integrated over the impact area, and so is that area times half its loss in a head-on collision. It's for the elements' mean masses, and leaves out electronic stopping.", "values": [{"energy_eV": 100, "area_Å²": {"r²SCAN": 4.41, "LDA": 4.36, "PBE0": 4.4, "ωB97M-V": 4.41, "MP2": 4.4, "CCSD(T)": 4.42, "ZBL": 5.31, "Kr–C": 4.82, "Molière": 5.3}, "formulas'_errors_in_%_of_r²SCAN's_area": {"ZBL": 20.3, "Kr–C": 9.3, "Molière": 20.1}, "nuclear_stopping": {"Ru on Ru": {"energy_in_the_laboratory_eV": 200, "eV_Å²": {"r²SCAN": 441.0, "ZBL": 531.0}}}}, {"energy_eV": 300, "area_Å²": {"r²SCAN": 2.99, "LDA": 2.98, "PBE0": 2.99, "ωB97M-V": 2.99, "MP2": 3.0, "CCSD(T)": 3.0, "ZBL": 3.28, "Kr–C": 3.06, "Molière": 3.49}, "formulas'_errors_in_%_of_r²SCAN's_area": {"ZBL": 9.4, "Kr–C": 2.2, "Molière": 16.5}, "nuclear_stopping": {"Ru on Ru": {"energy_in_the_laboratory_eV": 600, "eV_Å²": {"r²SCAN": 898.0, "ZBL": 983.0}}}}, {"energy_eV": 1000, "area_Å²": {"r²SCAN": 1.78, "LDA": 1.78, "PBE0": 1.78, "ωB97M-V": 1.78, "MP2": 1.79, "CCSD(T)": 1.79, "ZBL": 1.8, "Kr–C": 1.7, "Molière": 2.01}, "formulas'_errors_in_%_of_r²SCAN's_area": {"ZBL": 1.0, "Kr–C": -4.5, "Molière": 12.6}, "nuclear_stopping": {"Ru on Ru": {"energy_in_the_laboratory_eV": 2000, "eV_Å²": {"r²SCAN": 1780.0, "ZBL": 1800.0}}}}, {"energy_eV": 3000, "area_Å²": {"r²SCAN": 0.968, "LDA": 0.965, "PBE0": 0.967, "ωB97M-V": 0.968, "MP2": 0.969, "CCSD(T)": 0.969, "ZBL": 0.959, "Kr–C": 0.913, "Molière": 1.08}, "formulas'_errors_in_%_of_r²SCAN's_area": {"ZBL": -1.0, "Kr–C": -5.6, "Molière": 11.5}, "nuclear_stopping": {"Ru on Ru": {"energy_in_the_laboratory_eV": 6000, "eV_Å²": {"r²SCAN": 2900.0, "ZBL": 2880.0}}}}]}, "electronic_states": {"about": "In r²SCAN. The screening is the energy as a share of the bare nuclei's repulsion. The spin is the excess of electrons with one spin over those with the other, or 2S. Where S² is well over S(S + 1), the determinant mixes several spin states, and its spin needn't be the true ground state's. Other methods' spins are given where their lowest configuration's differs. A dipole is positive if the second atom's end is. The next configuration's energy is over the lowest's, and is given only where one that was run lies within 1 eV. It has to differ in its numbers of σ, π, δ or φ electrons, or of doubly filled orbitals.", "values": [{"distance_Å": 0.3, "screening": 0.122, "electrons": "32 σ, 40 π, 12 δ, 4 φ", "spin": 0, "S²": 0.0, "highest_filled_level_eV": -5.02, "starts_tried": 13}, {"distance_Å": 0.35, "screening": 0.0979, "electrons": "34 σ, 38 π, 12 δ, 4 φ", "spin": 4, "S²": 6.0, "highest_filled_level_eV": -4.27, "spin_in_other_methods": {"LDA": 2, "ωB97M-V": 2}, "next_configuration_eV": 0.27, "starts_tried": 25}, {"distance_Å": 0.4, "screening": 0.0774, "electrons": "36 σ, 36 π, 12 δ, 4 φ", "spin": 0, "S²": 0.0, "highest_filled_level_eV": -4.08, "next_configuration_eV": 0.34, "starts_tried": 18}, {"distance_Å": 0.45, "screening": 0.0615, "electrons": "36 σ, 37 π, 12 δ, 3 φ", "spin": 2, "S²": 2.33, "highest_filled_level_eV": -4.11, "spin_in_other_methods": {"Hartree–Fock": 4}, "next_configuration_eV": 0.11, "starts_tried": 32}, {"distance_Å": 0.5, "screening": 0.0499, "electrons": "36 σ, 38 π, 14 δ", "spin": 4, "S²": 6.02, "highest_filled_level_eV": -4.79, "spin_in_other_methods": {"Hartree–Fock": 6}, "next_configuration_eV": 0.2, "starts_tried": 23}, {"distance_Å": 0.6, "screening": 0.0341, "electrons": "36 σ, 38 π, 14 δ", "spin": 6, "S²": 12.0, "highest_filled_level_eV": -4.24, "next_configuration_eV": 0.45, "starts_tried": 21}, {"distance_Å": 0.7, "screening": 0.0233, "electrons": "36 σ, 38 π, 14 δ", "spin": 6, "S²": 12.0, "highest_filled_level_eV": -4.32, "spin_in_other_methods": {"LDA": 4, "PBE0": 4, "ωB97M-V": 4, "MP2": 4, "CCSD(T)": 4}, "next_configuration_eV": 0.06, "starts_tried": 24}, {"distance_Å": 0.8, "screening": 0.0154, "electrons": "36 σ, 38 π, 14 δ", "spin": 4, "S²": 6.03, "highest_filled_level_eV": -4.16, "spin_in_other_methods": {"Hartree–Fock": 6}, "next_configuration_eV": 0.57, "starts_tried": 24}, {"distance_Å": 0.9, "screening": 0.01, "electrons": "36 σ, 38 π, 14 δ", "spin": 4, "S²": 6.03, "highest_filled_level_eV": -4.33, "spin_in_other_methods": {"Hartree–Fock": 6}, "next_configuration_eV": 0.4, "starts_tried": 23}, {"distance_Å": 1.0, "screening": 0.00659, "electrons": "36 σ, 38 π, 14 δ", "spin": 4, "S²": 6.03, "highest_filled_level_eV": -4.31, "spin_in_other_methods": {"Hartree–Fock": 6}, "next_configuration_eV": 0.09, "starts_tried": 25}, {"distance_Å": 1.1, "screening": 0.0043, "electrons": "37 σ, 36 π, 15 δ", "spin": 2, "S²": 2.01, "highest_filled_level_eV": -3.67, "next_configuration_eV": 0.14, "starts_tried": 22}, {"distance_Å": 1.2, "screening": 0.00275, "electrons": "37 σ, 36 π, 15 δ", "spin": 2, "S²": 2.01, "highest_filled_level_eV": -3.72, "spin_in_other_methods": {"LDA": 0}, "next_configuration_eV": 0.3, "starts_tried": 44}, {"distance_Å": 1.3, "screening": 0.00169, "electrons": "36 σ, 36 π, 16 δ", "spin": 0, "S²": 0.2, "highest_filled_level_eV": -2.56, "spin_in_other_methods": {"MP2": 2}, "next_configuration_eV": 0.11, "starts_tried": 35}, {"distance_Å": 1.4, "screening": 0.000973, "electrons": "36 σ, 36 π, 16 δ", "spin": 0, "S²": 0.08, "highest_filled_level_eV": -2.91, "spin_in_other_methods": {"MP2": 2}, "next_configuration_eV": 0.4, "starts_tried": 33}, {"distance_Å": 1.5, "screening": 0.0005, "electrons": "36 σ, 36 π, 16 δ", "spin": 0, "S²": 0.0, "highest_filled_level_eV": -3.18, "next_configuration_eV": 0.59, "starts_tried": 36}, {"distance_Å": 1.6, "screening": 0.0002, "electrons": "36 σ, 36 π, 16 δ", "spin": 0, "S²": 0.0, "highest_filled_level_eV": -3.41, "next_configuration_eV": 0.67, "starts_tried": 37}, {"distance_Å": 1.8, "screening": -8.06e-05, "electrons": "36 σ, 36 π, 16 δ", "spin": 0, "S²": 0.0, "highest_filled_level_eV": -3.76, "spin_in_other_methods": {"Hartree–Fock": 4}, "next_configuration_eV": 0.15, "starts_tried": 45}, {"distance_Å": 2.0, "screening": -0.000189, "electrons": "36 σ, 38 π, 14 δ", "spin": 4, "S²": 6.04, "highest_filled_level_eV": -4.63, "spin_in_other_methods": {"Hartree–Fock": 2, "MP2": 0, "CCSD(T)": 0}, "next_configuration_eV": 0.33, "starts_tried": 52}]}, "convergence_with_the_basis": [{"distance_Å": 0.5, "r²SCAN_eV": {"double_zeta": 2805.0, "triple_zeta": 2780.7, "quadruple_zeta": 2773.3}, "triple_over_quadruple_in_%": 0.3}, {"distance_Å": 0.9, "r²SCAN_eV": {"double_zeta": 315.0, "triple_zeta": 311.3, "quadruple_zeta": 309.5}, "triple_over_quadruple_in_%": 0.6}, {"distance_Å": 1.3, "r²SCAN_eV": {"double_zeta": 37.63, "triple_zeta": 36.26, "quadruple_zeta": 35.98}, "triple_over_quadruple_in_%": 0.8}, {"distance_Å": 1.6, "r²SCAN_eV": {"double_zeta": 3.959, "triple_zeta": 3.488, "quadruple_zeta": 3.462}, "triple_over_quadruple_in_%": 0.7}], "against_VASP": {"about": "How close VASP's PAW files can come. These are other runs than those above: r²SCAN without spin and with Fermi smearing of 0.3 eV, for the pair and its atoms, so that both codes treat spin and occupations alike. The values are free energies. VASP had its PBE-made files, a cubic box of 11 Å and the stated cutoff. Its error is against PySCF with all electrons, and includes those of its frozen cores, its overlapping spheres, its cutoff and its box, and that of PySCF's basis. The box's reached 3.5% in tests with Cs, at 3 eV. VASP's error is given as a percentage only where the all-electron repulsion is over 3 eV. A null is a run that didn't converge or finish, as VASP's may not where its spheres overlap far.", "values": [{"distance_Å": 1.0, "all_electrons_eV": 180.5, "VASP_eV": {"Ru at 400 eV": 28.61, "Ru_pv at 400 eV": 165.5, "Ru_sv_GW at 900 eV": 212.9}, "error_in_%": {"Ru at 400 eV": -84.1, "Ru_pv at 400 eV": -8.3, "Ru_sv_GW at 900 eV": 18.0}}, {"distance_Å": 1.1, "all_electrons_eV": 105.6, "VASP_eV": {"Ru at 400 eV": 10.66, "Ru_pv at 400 eV": 97.59, "Ru_sv_GW at 900 eV": 120.1}, "error_in_%": {"Ru at 400 eV": -89.9, "Ru_pv at 400 eV": -7.6, "Ru_sv_GW at 900 eV": 13.7}}, {"distance_Å": 1.2, "all_electrons_eV": 60.45, "VASP_eV": {"Ru at 400 eV": 1.692, "Ru_pv at 400 eV": 56.99, "Ru_sv_GW at 900 eV": 66.67}, "error_in_%": {"Ru at 400 eV": -97.2, "Ru_pv at 400 eV": -5.7, "Ru_sv_GW at 900 eV": 10.3}}, {"distance_Å": 1.3, "all_electrons_eV": 32.89, "VASP_eV": {"Ru at 400 eV": -2.209, "Ru_pv at 400 eV": 32.59, "Ru_sv_GW at 900 eV": 35.76}, "error_in_%": {"Ru at 400 eV": -106.7, "Ru_pv at 400 eV": -0.9, "Ru_sv_GW at 900 eV": 8.7}}, {"distance_Å": 1.4, "all_electrons_eV": 16.16, "VASP_eV": {"Ru at 400 eV": -3.674, "Ru_pv at 400 eV": 17.56, "Ru_sv_GW at 900 eV": 17.43}, "error_in_%": {"Ru at 400 eV": -122.7, "Ru_pv at 400 eV": 8.7, "Ru_sv_GW at 900 eV": 7.9}}, {"distance_Å": 1.5, "all_electrons_eV": 6.181, "VASP_eV": {"Ru at 400 eV": -4.195, "Ru_pv at 400 eV": 8.036, "Ru_sv_GW at 900 eV": 6.689}, "error_in_%": {"Ru at 400 eV": -167.9, "Ru_pv at 400 eV": 30.0, "Ru_sv_GW at 900 eV": 8.2}}, {"distance_Å": 1.6, "all_electrons_eV": 0.407, "VASP_eV": {"Ru at 400 eV": -4.589, "Ru_pv at 400 eV": 2.043, "Ru_sv_GW at 900 eV": 0.603}}, {"distance_Å": 1.8, "all_electrons_eV": -4.489, "VASP_eV": {"Ru at 400 eV": -5.499, "Ru_pv at 400 eV": -3.769, "Ru_sv_GW at 900 eV": -4.441}}, {"distance_Å": 2.0, "all_electrons_eV": -5.471, "VASP_eV": {"Ru at 400 eV": -5.722, "Ru_pv at 400 eV": -5.305, "Ru_sv_GW at 900 eV": -5.456}}, {"distance_Å": 2.2, "all_electrons_eV": -5.071, "VASP_eV": {"Ru at 400 eV": -5.168, "Ru_pv at 400 eV": -5.059, "Ru_sv_GW at 900 eV": -5.066}}, {"distance_Å": 2.4, "all_electrons_eV": -4.277, "VASP_eV": {"Ru at 400 eV": -4.335, "Ru_pv at 400 eV": -4.288, "Ru_sv_GW at 900 eV": -4.273}}]}, "notes_on_the_results": {"doubts": ["At 0.45, 1.3, 1.4 Å a coupled-cluster amplitude is over 0.25, so one determinant describes the pair poorly, and MP2 and CCSD(T) are less sure there.", "At 1.4, 1.5, 1.6, 1.8, 2 Å MP2 is over 1.5 eV and over 10% from CCSD(T), so its second order isn't enough there."]}, "run_times": ["a free atom's levels in PySCF, in r²SCAN and then Hartree–Fock, to choose its frozen core (1 atoms): 31 s on 16 vCPUs (AMD EPYC).", "all-electron runs of a free atom in PySCF: a search of its configurations in r²SCAN, and then LDA, PBE0, ωB97M-V, Hartree–Fock, MP2 and CCSD(T) (1 atoms): 129 s on 16 vCPUs (AMD EPYC).", "all-electron runs of the pair at each distance in PySCF: a search of its configurations in r²SCAN, and then LDA, PBE0, ωB97M-V, Hartree–Fock, MP2 and CCSD(T) (2 atoms): 13,976 s on 32 vCPUs (AMD EPYC).", "a search of the pair's configurations, in all-electron Hartree–Fock in PySCF (2 atoms): 3,962 s on 16 vCPUs (Intel Xeon).", "all-electron runs of a free atom in PySCF, from each high-spin filling of its s and d orbitals: r²SCAN, LDA, PBE0, ωB97M-V, Hartree–Fock, MP2 and CCSD(T) (1 atoms): 512 s on 16 vCPUs (AMD EPYC).", "all-electron r²SCAN single points without spin in PySCF, of the pair and its atoms (2 atoms): 226 s on 16 vCPUs (AMD EPYC)."]}